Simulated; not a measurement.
{"material": "amorphous SiO₂", "defect": "Tl in place of Si", "method": "These results are calculated by density functional theory, in the hybrid HSE06 unless a key names another functional. The film is modelled by 6 periodic cells, with no surface, which were chosen from 12 for a low energy, a wide gap and few dangling bonds. First the learned potential PET-MAD-S 1.6 quenched them from the melt at about 80 K/ps, with springs to keep hot anions from pairing. r²SCAN then aged each by keeping whichever of over 100 local disturbances lowered it, and r²SCAN+rVV10 relaxed it to zero stress. Plain r²SCAN then relaxed its atoms once more. Each site is a random Si atom of a cell. The film only relaxes about the defect, and isn't melted or annealed with it, so an impurity that was there during growth may be bonded otherwise. Our plane-wave PAW DFT code relaxed each charge at fixed volume and spin, first in r²SCAN (500 eV) from distorted starts and from the neighbouring charges' structures, and then in HSE06 (450 eV) from the best of those, at the k-point (¼, ¼, ¼), with Γ too for the band edges. Spin–orbit coupling and zero-point motion are left out. Charged cells have Kumagai and Oba's correction, and vertical levels that of Gake et al., both in our own code, with the film's dielectric constants from perturbation theory in r²SCAN, at Γ in one to three of its cells.", "known_error": "In our tests, mostly on vacancies, H and main-group guests in oxides and nitrides, a site's thermodynamic level in HSE06 moved by 0.05 eV in VASP at the same structures (root mean square), by 0.2 in a cell four times as large, and by 0.2 with 60% more starts, which moved a mean of six sites by 0.1. Most hardly moved, and a few by 1 eV or more. Those starts moved HSE06's vertical levels by 0.4 eV, and formation energies in both HSE06 and r²SCAN by 0.2, apart from two sites in Si₃N₄. Where we compared them, HSE06's gaps of such cells lay from about 1.5 eV under measured ones (SiO₂ and AlN) to about 1 over (Nb₂O₅), so whether a level near an edge is in a real film's gap isn't settled.", "check_against_measurements": "In HSE06, eleven vertical levels in amorphous oxides were 0.9 eV from measured absorption, photoemission and detrapping energies (root mean square), which misses our bar of 0.6, though an absorption also has the attraction that these leave out. The error in a change was 1.2 eV, against 2.1 for predicting none. HSE06's thermodynamic levels in two silicate glasses failed against redox potentials in melts: under 80% of pairs were in order, and changes were worse than predicting none. A melt compensates each charge and these cells don't, and the errors follow the defect's charge, by about 1 eV for each unit.", "warnings": ["Some of these results are doubtful; see the notes after them."], "definitions": "A level is the Fermi level at which two relaxed charges are equal in energy, whatever barrier lies between them. A vertical level keeps the atoms of its first charge, and has no attraction between electron and hole. Each method's edges are its own highest filled and lowest empty levels of the same cell with nothing added. They can be tail states, and they and the film's own traps can lie on the miscoordinated atoms that a fast quench leaves. U is the level at which a charge gains an electron less that at which it loses one. It is given only at sites where every carrier is on or beside the defect, and the spin on the Tl changes in both steps with no bond between anions made or broken, so its mean needn't be the difference of the mean levels. A carrier counts as spread if under about half of it lies in a sphere of 15 atoms' volume. So small a cell can't hold a shallow, hydrogen-like state. A state with no unpaired electron is spin-restricted. Each method has its own state of each charge, which is the lowest that it found, except that one with a spread carrier has to be 0.7 eV lower to count, and one with a carrier trapped elsewhere 0.5 eV. Charges that weren't tried can be lower, as the film itself can trap further carriers. A bond is any contact within 0.45 Å of the covalent radii's sum that no third atom bridges at over 80°. Formation energies have the Fermi level at the method's own valence edge, and exchange atoms with hcp Tl and Si. They leave out what the glass itself gained, where undoing the defect shows a gain. If the Tl held all the change, its formal valence would be the charge plus 4.", "charges_tried": ["0", "−1", "−2"], "charges_left_out_as_too_large_for_the_cell": ["−3"], "sites": 6, "levels": [{"charges": "0/−1", "above_valence_edge_in_hse06_ev": {"mean": 2.08, "standard_deviation": 0.17, "sites": 6}, "below_conduction_edge_in_hse06_ev": {"mean": 5.42, "standard_deviation": 0.15, "sites": 6}, "above_valence_edge_by_site_in_hse06_ev": [2.29, 2.0, 2.06, 2.27, 1.91, 1.93], "above_valence_edge_in_r2scan_ev": {"mean": 1.31, "standard_deviation": 0.18, "sites": 6}, "notes_on_hse06": ["At all 6 sites the spin changes on the atoms beside the Tl, and hardly on the Tl itself."]}, {"charges": "−1/−2", "above_valence_edge_in_hse06_ev": {"mean": 6.48, "standard_deviation": 0.52, "sites": 6}, "below_conduction_edge_in_hse06_ev": {"mean": 1.02, "standard_deviation": 0.49, "sites": 6}, "above_valence_edge_by_site_in_hse06_ev": [6.91, 6.68, 6.82, 6.3, 5.5, 6.64], "above_valence_edge_in_r2scan_ev": {"mean": 5.4, "standard_deviation": 0.49, "sites": 6}}], "vertical_levels": [{"from_charge": "0", "to_charge": "−1", "above_valence_edge_in_hse06_ev": {"mean": 4.08, "standard_deviation": 0.33, "sites": 6}, "below_conduction_edge_in_hse06_ev": {"mean": 3.41, "standard_deviation": 0.31, "sites": 6}, "above_valence_edge_by_site_in_hse06_ev": [4.66, 3.86, 4.19, 4.0, 4.06, 3.7]}, {"from_charge": "−1", "to_charge": "0", "above_valence_edge_in_hse06_ev": {"mean": 0.85, "standard_deviation": 0.07, "sites": 5}, "below_conduction_edge_in_hse06_ev": {"mean": 6.65, "standard_deviation": 0.04, "sites": 5}, "above_valence_edge_by_site_in_hse06_ev": [0.96, 0.85, 0.77, 0.8, null, 0.85], "notes_on_hse06": ["At 1 of the 6 sites there is no value, as a carrier lay away from the defect, the orbital nearest the gap wasn't the defect's, the changed state wasn't found on it, or a calculation failed. The mean leaves such sites out."]}, {"from_charge": "−1", "to_charge": "−2", "above_valence_edge_in_hse06_ev": {"mean": 8.1, "standard_deviation": 0.33, "sites": 6}, "below_conduction_edge_in_hse06_ev": {"mean": -0.61, "standard_deviation": 0.3, "sites": 6}, "above_valence_edge_by_site_in_hse06_ev": [8.49, 8.13, 8.26, 8.08, 7.5, 8.14], "notes_on_hse06": ["At all 6 sites it lies within the conduction band."]}, {"from_charge": "−2", "to_charge": "−1", "above_valence_edge_in_hse06_ev": {"mean": 4.81, "standard_deviation": 0.57, "sites": 6}, "below_conduction_edge_in_hse06_ev": {"mean": 2.68, "standard_deviation": 0.55, "sites": 6}, "above_valence_edge_by_site_in_hse06_ev": [5.11, 5.09, 5.24, 4.67, 3.72, 5.06]}], "states_in_hse06": [{"charge": "0", "sites_by_where_its_carriers_lie": {"on or beside the defect": 6}, "sites_where_it_is_the_lowest_of_the_charges_tried_somewhere_in_the_gap": 6, "sites_by_unpaired_electrons": {"1": 6}, "sites_by_element_with_most_spin": {"O": 6}, "spin_on_the_added_Tl_where_the_state_has_unpaired_electrons": {"mean": -0.01, "standard_deviation": 0.0, "sites": 6}, "bonds_of_the_added_Tl": {"O": {"mean_number": 4.0, "mean_length_angstrom": 2.13}}, "formation_energy_in_r2scan_ev": {"mean": 9.63, "standard_deviation": 0.5, "sites": 6}}, {"charge": "−1", "sites_where_it_is_the_lowest_of_the_charges_tried_somewhere_in_the_gap": 6, "sites_by_unpaired_electrons": {"0": 6}, "bonds_of_the_added_Tl": {"O": {"mean_number": 4.0, "mean_length_angstrom": 2.1}}, "formation_energy_in_r2scan_ev": {"mean": 10.94, "standard_deviation": 0.59, "sites": 6}}, {"charge": "−2", "sites_by_where_its_carriers_lie": {"on or beside the defect": 6}, "sites_where_it_is_the_lowest_of_the_charges_tried_somewhere_in_the_gap": 6, "sites_by_unpaired_electrons": {"1": 6}, "sites_by_element_with_most_spin": {"Tl": 6}, "spin_on_the_added_Tl_where_the_state_has_unpaired_electrons": {"mean": 0.44, "standard_deviation": 0.03, "sites": 6}, "bonds_of_the_added_Tl": {"O": {"mean_number": 3.8, "mean_length_angstrom": 2.28}}, "formation_energy_in_r2scan_ev": {"mean": 16.35, "standard_deviation": 0.88, "sites": 6}}], "film": {"cells": 6, "atoms_in_a_cell": {"O": 72, "Si": 36}, "atoms_of_all_its_cells_by_number_of_bonds_in_r2scan": {"O": {"2": 432}, "Si": {"4": 216}}, "density_in_r2scan_rvv10_g_per_cm3": 2.26, "static_dielectric_constant_in_r2scan": 3.8, "electronic_dielectric_constant_in_r2scan": 2.14, "gap_in_hse06_ev": 7.49, "gap_in_r2scan_ev": 6.37, "cells_found_to_trap_one_hole_stably_with_nothing_added_in_hse06": "2 of 6", "cells_found_to_trap_one_electron_stably_with_nothing_added_in_hse06": "1 of 6"}, "notes_on_the_results": {"warnings": ["HSE06 often shares a hole between two O in silica, as at five of our six sites of Al there, where spin resonance finds it on one."]}, "run_times": ["a batch of r²SCAN relaxations in our DFT code, 76 runs (108 atoms): 15 to 742 s each on 16 vCPUs (AMD EPYC, Intel Xeon).", "a batch of r²SCAN single points in our DFT code, 6 runs (108 atoms): 9 to 12 s each on 16 vCPUs (AMD EPYC).", "a batch of HSE06 relaxations in our DFT code, 30 runs (108 atoms): 73 to 2,664 s each on 16 vCPUs (AMD EPYC).", "a batch of HSE06 single points in our DFT code, 12 runs (108 atoms): 28 to 594 s each on 16 vCPUs (AMD EPYC)."]}